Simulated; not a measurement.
{"title": "Diffusion of La through Al₃Sc, by Al vacancies", "series": ["Guests in Al₃Sc, on the Al site", "La in intermetallic compounds, on a host atom's site"], "method": "Plane-wave PAW DFT in our DFT code, in a neutral periodic cell of the ideal crystal, of fixed size, at 0 K, with no zero-point energy or spin–orbit coupling. The learned potential PET-OMat-S 1.0 proposed starting structures, and gives none of the values. r²SCAN relaxed them with quicker settings: a 2×2×2 k-mesh, a smearing of 0.2 eV, coarser grids, larger cores for a host's late metals, and plane waves that fade out around 390 eV. r²SCAN's energies are single points at those structures, on a 6×6×6 mesh (interpolated from a coarser one) with that cutoff at 390 eV and a search for lower electronic and magnetic states, and are extrapolated from a smearing of 0.1 eV to none. PBEsol, RPBE and optB86b-vdW gave single points on the coarse mesh, with spin only where r²SCAN has moments and with those structures stretched to each one's own lattice, and take r²SCAN's correction for the mesh.", "search": "The potential found 8 forms and tried 39 paths between them. r²SCAN then made 10 relaxations, screened the saddles that could matter by single points, and made 9 climbing-image elastic bands, from bent starts. No saddle's vibrations were calculated. The search allows one vacancy, within 5.3 Å of the guest, and at most one host atom on a wrong site, so it leaves out clusters of vacancies. This is diffusion through the perfect lattice, while in a real film grain boundaries are often much faster.", "definitions": "The migration barrier is the highest saddle of the lowest path found on which the guest can travel without end, over the defect's lowest form. The pair has to travel as a whole, so the vacancy must also get round the guest, or leave it and come back. A binding energy is positive where the two attract. The activation energies are the highest saddle over the lone guest on its site, with and without the cost of making the vacancy, and hold at low temperature while few guests are paired. But where a vacancy costs less than the binding energy, most guests on these sites are paired in equilibrium, so the one with equilibrium vacancies counts from the pair, and equals the migration barrier. Clusters aren't allowed for. A guest that prefers another sort of site has to pay that difference too. A removed host atom goes to a reservoir at either of two limits. Each is where the host meets that pure element (face-centred cubic Al; hexagonal close-packed Sc) or, if that comes first, where the other element's vacancies cost nothing. Each method has its own limits, which are named as in r²SCAN. These are outer bounds, which ignore antisites, the host's other compounds and any that the guest would form. A relaxation volume is by how much the defect would swell a free crystal, and directions are on the conventional cell's three axes.", "known_errors": "Against measurements, the main method's activation energies with equilibrium vacancies, taken at a pure element's chemical potential or midway between the two and not at these records' narrower limits, were 51% off on average (2.25 eV, and at worst 101% too high, for Mo in MoSi₂) for 10 cases in TiC, ZrC, NbC, NiAl, MoSi₂, TiSi₂, CoSi₂ and TiN, and 9 were too high. That misses our mark for the values. The other functionals erred alike. The cell's size and the search's limits explain a part. The rest, which wasn't tested, is probably that real samples are off stoichiometry, and diffuse by clusters of defects or along boundaries. So diffusion in a real film may be many decades faster. The barrier wasn't checked apart from the other terms. In tests, a final mesh 1.6 times as dense moved 9 barriers by 0.01 eV on average (0.4% of their size, and 0.03 eV at most), and 21 vacancies' formation energies by 0.03 eV on average (1.4% of their size, and 0.13 eV at most). Cells of twice the size moved 14 barriers by 0.09 eV on average (3.0% of their size, and 0.39 eV at most), and 12 vacancies' formation energies by 0.07 eV on average (2.3% of their size, and 0.29 eV at most). VASP in our DFT code's place moved 7 barriers by 0.01 eV on average (0.3% of their size, and 0.02 eV at most), and 4 vacancies' formation energies by 0.01 eV on average (0.3% of their size, and 0.02 eV at most). The search can miss a lower path or form. Of 53 routes that a test searched again, twice as hard and with other potentials, 4 ended with a saddle or a resting form over 0.1 eV lower, and 2 with one that much higher, by up to 23% of the barrier. Binding energies are less sure in proportion. The denser mesh moved 7 of them by 0.03 eV on average (9% of their size, and 0.06 eV at most), and the larger cells moved 10 by 0.04 eV (10%, and 0.14 eV at most).", "host": {"name": "Al₃Sc", "structure": "Cu₃Au type", "space_group": "Pm-3m (221)", "r²SCAN lattice constants, Å": [4.087, 4.087, 4.087], "r²SCAN bulk modulus, GPa": 94, "supercell": "108 sites, at least 12.26 Å from their images", "formation energy, eV per atom": {"r²SCAN": -0.49, "PBEsol": -0.47, "RPBE": -0.44, "optB86b-vdW": -0.48}, "r²SCAN mean Bader charges, e": {"Al": -0.42, "Sc": 1.25}, "r²SCAN chemical potentials, in eV from the pure elements'": {"Al-rich": {"Al": 0.0, "Sc": -1.97}, "Sc-rich": {"Al": -0.66, "Sc": 0.0}}}, "values": {"migration barrier, eV": {"r²SCAN": 2.33, "PBEsol": 2.25, "RPBE": 2.0, "optB86b-vdW": 2.14}, "vacancy's formation energy, eV": {"against pure Al": {"r²SCAN": 1.51, "PBEsol": 1.57, "RPBE": 1.35, "optB86b-vdW": 1.45}, "Al-rich": {"r²SCAN": 1.51, "PBEsol": 1.57, "RPBE": 1.35, "optB86b-vdW": 1.45}, "Sc-rich": {"r²SCAN": 0.86, "PBEsol": 0.94, "RPBE": 0.76, "optB86b-vdW": 0.81}}, "activation energy with equilibrium vacancies, eV": {"Al-rich": {"r²SCAN": 2.33, "PBEsol": 2.37, "RPBE": 2.03, "optB86b-vdW": 2.18}, "Sc-rich": {"r²SCAN": 2.33, "PBEsol": 2.25, "RPBE": 2.0, "optB86b-vdW": 2.14}}, "binding energy of the lowest pair, eV": {"r²SCAN": 1.57, "PBEsol": 1.45, "RPBE": 1.32, "optB86b-vdW": 1.41}, "activation energy at a fixed concentration of vacancies, eV": {"r²SCAN": 0.76, "PBEsol": 0.8, "RPBE": 0.68, "optB86b-vdW": 0.73}, "r²SCAN binding energy of a pair 5.01 Å apart, partly with the quicker settings, eV": 0.11, "the path's highest hop that moves the guest": {"in which": "an atom of Al moves 2.9 Å, an atom of Al moves 2.59 Å and the guest moves 1.12 Å", "its top over the lowest pair, eV": {"r²SCAN": 2.33, "PBEsol": 2.28, "RPBE": 2.01, "optB86b-vdW": 2.16}}, "directions": "That barrier is for travel in all three dimensions.", "agreement": "r²SCAN, PBEsol, RPBE and optB86b-vdW put the migration barrier from 2.00 to 2.33 eV, a spread of 14% of r²SCAN's value."}, "rates": {"about": "Each is log₁₀ of a rate in s⁻¹, as ν exp(−E/kT) with that functional's energy. ν is 4.4 THz, the frequency in a sine-shaped well of the limiting hop's r²SCAN height, length and mass. That leaves out the entropy and the number of equivalent hops, which can add two or more decades, and an error of 0.1 eV is 0.75 decades at 400 °C.", "one pair's passages over the highest saddle": {"100 °C": {"r²SCAN": -18.8, "PBEsol": -17.8, "RPBE": -14.4, "optB86b-vdW": -16.3}, "400 °C": {"r²SCAN": -4.8, "PBEsol": -4.2, "RPBE": -2.3, "optB86b-vdW": -3.4}, "800 °C": {"r²SCAN": 1.7, "PBEsol": 2.1, "RPBE": 3.3, "optB86b-vdW": 2.6}}}, "the lowest form, in r²SCAN": {"form": "The guest lies off the sites, 1.44 Å from the nearest. Empty sites: Al (1.4 Å from the guest), Al (1.5 Å from the guest).", "guest's nearest atoms' distances, Å": {"Sc": [2.77, 2.77], "Al": [2.85, 2.85, 3.2, 3.2, 3.24, 3.25]}, "guest's Bader charge, e": 0.65, "guest's Bader volume, Å³": 24.3, "guest's moment, μB": 0.0, "relaxation volume, Å³": 17.1, "atoms around the guest (x y z from it, Å)": "Sc 2.30 -1.10 -1.09; Sc -2.30 -1.10 -1.09; Al -2.42 1.06 1.08; Al 2.42 1.06 1.08; Al 0.00 -1.06 -3.02; Al 0.00 -3.03 -1.05; Al 0.00 3.08 1.02; Al 0.00 1.00 3.09"}, "the highest saddle, in r²SCAN": {"on a hop in which": "an atom of Al moves 2.9 Å, an atom of Al moves 2.59 Å and the guest moves 1.12 Å", "guest's nearest atoms' distances, Å": {"Sc": [2.87, 3.01, 3.18, 3.3], "Al": [2.9, 2.97, 2.97, 3.06, 3.25, 3.32, 3.33, 3.44, 3.51]}, "guest's moment, μB": 0.0, "relaxation volume, Å³": 27.2, "atoms around the guest (x y z from it, Å)": "Sc 2.05 -1.85 -0.79; Al -2.51 0.32 1.43; Al 2.61 0.07 1.43; Al -0.14 2.61 1.41; Sc -2.31 -1.82 -0.66; Al 0.31 -2.70 1.41; Sc 1.98 2.41 -0.62; Al -0.14 -1.74 -2.74; Sc -2.21 2.37 -0.63; Al -0.12 0.28 3.31; Al 1.90 0.31 -2.72; Al -2.15 0.28 -2.67"}, "path": {"about": "Energies here are r²SCAN's with the quicker settings, over form A, which is the lowest with the final ones. These hops can be repeated without end, and each round advances the guest by 2.36 Å along [1 -1 1] on average.", "forms": {"A": {"energy, eV": 0.0, "form": "The guest lies off the sites, 1.44 Å from the nearest. Empty sites: Al (1.4 Å from the guest), Al (1.5 Å from the guest)."}, "B": {"energy, eV": 1.46, "form": "The guest is on a site of Al, 0.46 Å from its centre. Empty site: Al (4.7 Å from the guest)."}, "C": {"energy, eV": 1.42, "form": "The guest is on a site of Al, 0.4 Å from its centre. Empty site: Al (4.1 Å from the guest)."}}, "hops": [{"from": "A", "to": "B", "in which": "an atom of Al moves 2.9 Å, an atom of Al moves 2.59 Å and the guest moves 1.12 Å", "top, eV": 2.33}, {"from": "B", "to": "A", "in which": "an atom of Al moves 2.42 Å and the guest moves 1.05 Å", "top, eV": 1.5}, {"from": "A", "to": "C", "in which": "an atom of Al moves 2.51 Å and the guest moves 1.14 Å", "top, eV": 1.52}, {"from": "C", "to": "C", "in which": "the guest moves 0.79 Å", "top, eV": 1.49}, {"from": "C", "to": "A", "in which": "an atom of Al moves 2.51 Å and the guest moves 1.14 Å", "top, eV": 1.52}]}, "run_times": ["r²SCAN relaxation of the perfect supercell, in our DFT code (108 atoms): 33 s on 16 vCPUs (AMD EPYC).", "r²SCAN single points at the full cutoff, on the fine mesh with a search for lower electronic states, and on the coarse mesh, in our DFT code, 7 runs (107 to 108 atoms): 303 to 1,039 s each on 16 vCPUs (AMD EPYC, Intel Xeon).", "single points in PBEsol, RPBE, optB86b-vdW, in our DFT code, 4 runs (107 to 108 atoms): 71 to 321 s each on 8 vCPUs (AMD EPYC, Intel Xeon).", "relaxations of a reference crystal or molecule in each functional, in our DFT code, 8 runs (1 to 4 atoms): 5 to 22 s each on 8 vCPUs (AMD EPYC, Intel Xeon).", "a search for forms and paths with the learned potential PET-OMat-S 1.0, which only proposes structures (107 atoms): 233 s on 8 vCPUs (Intel Xeon).", "a stretch of the search for the lowest path, which is many r²SCAN relaxations and elastic bands, in our DFT code (107 atoms): 1,500 s on 16 vCPUs (AMD EPYC).", "a search for single sites' forms with the learned potential PET-OMat-S 1.0, which only proposes structures, 2 runs (107 to 108 atoms): 48 to 114 s each on 4 vCPUs (AMD EPYC, Intel Xeon).", "r²SCAN relaxations of one site, in our DFT code, 2 runs (107 to 108 atoms): 89 to 227 s each on 8 vCPUs (AMD EPYC, Intel Xeon)."]}